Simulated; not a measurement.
{"pair": "S–Os", "atomic_numbers": [16, 76], "series": ["Short-range repulsion between S and another atom", "Short-range repulsion between Os and another atom"], "about": "The energy of two neutral atoms as they're pushed together, over that of the separate atoms in the same method. It sets how an ion scatters and slows in plasma etching, sputtering and implantation. Each value is that of the lowest electronic state found with the nuclei at rest. A real collision can be too fast to stay in that state, and can eject electrons, and in a solid the neighbours change the last few eV.", "method": "All-electron calculations in PySCF, spin-unrestricted, with scalar relativity (spin-free X2C), Gaussian nuclei, density fitting and no spin–orbit coupling. The basis is Dyall's uncontracted all-electron triple-zeta one, to which we added even-tempered diffuse functions, and d and f functions in its gaps. It has no counterpoise correction. Of the functionals, r²SCAN is the main one, and only ωB97M-V has a term for dispersion.", "search": "At each distance r²SCAN searched the spins and the numbers of filled σ, π, δ and φ orbitals, in the like double-zeta basis, with real orbitals and the symmetry C2v. It moved one electron at a time, tried the neighbouring distances' configurations and orbitals, and tried opposite spins on the two atoms. The other methods ranked up to twelve of its configurations within 2 eV of its lowest, in that basis. Its own lowest few and each of theirs were then run in the triple-zeta basis, where each method gives its lowest. They all start from r²SCAN's orbitals, so they can miss a state that it puts higher or lacks, as where Hartree–Fock would part the two spins further, or slide into another of the same symmetry. No solution's stability was tested, so one may be a saddle point, and too high. For each free atom, up to eight within 2 eV were run in every method. A d-block atom was also run from every high-spin filling of its s and d orbitals, and of their hybrids. Under about 100 eV, Hartree–Fock then made a like search of its own for the pair, and gives the lower of its two results. MP2 and CCSD(T) weren't run on that search's states.", "correlated_methods": "CCSD(T) is unrestricted MP2 in the triple-zeta basis, plus the difference between CCSD(T) and MP2 in the double-zeta one, without its highest empty orbitals. For the pair it's the lowest over the configurations that are lowest in r²SCAN, ωB97M-V or MP2. A run with an amplitude over 0.6 has broken down, and isn't counted, for the pair or for an atom. CCSD(T) also needs the same Hartree–Fock determinant in both bases. So under 100 eV it isn't given where a jump in the difference between their MP2 correlation energies suggests otherwise, as at about 0.2% of points. MP2 and CCSD(T) correlate the outer 36 of the 92 electrons, and are given only at distances where a gap still lies between those and the rest. In MP2 tests of four heavy pairs that freeze shallow shells, that raised the repulsion by up to 4% at 20 to 110 eV, and by up to 16% at a few eV.", "formulas": "ZBL, Kr–C and Molière aren't calculations of this pair. They're the general screened Coulomb formulas that simulators of sputtering and implantation use, with the last two on Firsov's screening length, as in SDTrimSP's manual (Mutzke et al., report IPP 2019-02).", "numerical_checks": "A sample of 89 pairs was searched again, about twice as widely. Atoms with open d shells are the hardest to search, and there is one such atom in 39 of those pairs, and two in 14. Of the sample's 1845 distances, the second search was over 0.05 eV lower at 5 (at worst by 0.08 eV, for Mg–La at 2.2 Å, or 4% of its energy of 2.11 eV), and the first at 4 (at worst by 0.12 eV, for Br–Zr at 2 Å, or 7.1% of its energy of -1.67 eV). At 24 test geometries of 12 pairs, a much finer grid, exact integrals on the same density, and dropping fewer nearly dependent functions each moved r²SCAN's repulsion by at most 0.004 eV, and at most 0.7%.", "lab_check": "This sort of pair hasn't been checked against measurements, which we have only for pairs of noble gases. Pairs of noble gases missed our check against 26 curves of 14 pairs, which were fitted to the scattering of fast beams between 1954 and 1974, and mostly come from one review (Leonas, Sov. Phys. Usp. 15, 266 (1973)). At the middles of those curves, from 0.4 to 78 eV, r²SCAN's closest approach is off by a mean 5.4% (the mark was 5%, the signed mean is +3.7% and the worst 13%), CCSD(T)'s by 5.4% and the ZBL formula's by 9.7%. In its changes between pairs, of a mean 0.61 Å, r²SCAN is off by 21% (the mark was a third), with the right sign in 219 of the 222 over 0.1 Å.", "doubts": ["All the methods lack spin–orbit coupling, which is strong in Os. In rough tests of six pairs with W, Pt, Pb or Bi (smeared r²SCAN without spin, in the double-zeta basis), it raised the repulsion by 8 to 48% at 2 to 5 eV, and moved it by up to 5% near 35 eV, and by at most 0.6% over 200 eV. So the last few eV are probably too low, and the free atom's spin needn't be the real one's.", "Some of these results are doubtful; see the notes after them."], "free_atoms_in_r²SCAN": {"S": {"spin": 2, "highest_filled_level_eV": -6.39}, "Os": {"spin": 4, "highest_filled_level_eV": -5.02}}, "energies_eV": [{"distance_Å": 0.3, "r²SCAN": 7130.1, "LDA": 7114.9, "PBE0": 7127.4, "ωB97M-V": 7130.7, "Hartree–Fock": 7136.8, "ZBL": 7755.6, "Kr–C": 7248.1, "Molière": 7660.4}, {"distance_Å": 0.35, "r²SCAN": 4776.0, "LDA": 4762.7, "PBE0": 4773.7, "ωB97M-V": 4776.8, "Hartree–Fock": 4782.1, "ZBL": 5217.2, "Kr–C": 4862.7, "Molière": 5371.9}, {"distance_Å": 0.4, "r²SCAN": 3309.0, "LDA": 3297.2, "PBE0": 3307.1, "ωB97M-V": 3309.8, "Hartree–Fock": 3315.0, "MP2": 3312.8, "CCSD(T)": 3313.6, "ZBL": 3631.1, "Kr–C": 3367.9, "Molière": 3885.7}, {"distance_Å": 0.45, "r²SCAN": 2336.3, "LDA": 2326.4, "PBE0": 2334.9, "ωB97M-V": 2337.0, "Hartree–Fock": 2341.3, "MP2": 2338.1, "CCSD(T)": 2339.3, "ZBL": 2597.2, "Kr–C": 2393.2, "Molière": 2873.5}, {"distance_Å": 0.5, "r²SCAN": 1679.7, "LDA": 1671.3, "PBE0": 1678.7, "ωB97M-V": 1680.3, "Hartree–Fock": 1684.1, "MP2": 1679.9, "CCSD(T)": 1681.3, "ZBL": 1899.5, "Kr–C": 1737.3, "Molière": 2159.8}, {"distance_Å": 0.6, "r²SCAN": 925.4, "LDA": 918.9, "PBE0": 925.0, "ωB97M-V": 926.1, "Hartree–Fock": 930.0, "MP2": 925.0, "CCSD(T)": 926.5, "ZBL": 1070.3, "Kr–C": 963.6, "Molière": 1262.9}, {"distance_Å": 0.7, "r²SCAN": 545.9, "LDA": 540.4, "PBE0": 545.8, "ωB97M-V": 546.6, "Hartree–Fock": 550.8, "MP2": 545.7, "CCSD(T)": 547.2, "ZBL": 635.6, "Kr–C": 563.4, "Molière": 762.2}, {"distance_Å": 0.8, "r²SCAN": 331.1, "LDA": 326.4, "PBE0": 331.2, "ωB97M-V": 331.9, "Hartree–Fock": 336.9, "MP2": 330.9, "CCSD(T)": 332.6, "ZBL": 392.4, "Kr–C": 342.4, "Molière": 470.2}, {"distance_Å": 0.9, "r²SCAN": 201.8, "LDA": 197.9, "PBE0": 202.0, "ωB97M-V": 202.7, "Hartree–Fock": 207.5, "MP2": 201.3, "CCSD(T)": 203.1, "ZBL": 249.7, "Kr–C": 214.2, "Molière": 294.8}, {"distance_Å": 1.0, "r²SCAN": 123.9, "LDA": 120.4, "PBE0": 124.0, "ωB97M-V": 124.6, "Hartree–Fock": 129.1, "MP2": 123.1, "CCSD(T)": 124.9, "ZBL": 162.9, "Kr–C": 136.9, "Molière": 187.1}, {"distance_Å": 1.1, "r²SCAN": 76.03, "LDA": 72.88, "PBE0": 76.24, "ωB97M-V": 76.77, "Hartree–Fock": 81.33, "MP2": 74.96, "CCSD(T)": 76.78, "ZBL": 108.6, "Kr–C": 88.96, "Molière": 120.0}, {"distance_Å": 1.2, "r²SCAN": 45.5, "LDA": 42.52, "PBE0": 45.66, "ωB97M-V": 46.12, "Hartree–Fock": 51.1, "MP2": 44.22, "CCSD(T)": 45.97, "ZBL": 73.82, "Kr–C": 58.53, "Molière": 77.61}, {"distance_Å": 1.3, "r²SCAN": 26.25, "LDA": 23.49, "PBE0": 26.4, "ωB97M-V": 26.82, "Hartree–Fock": 31.67, "MP2": 24.95, "CCSD(T)": 26.62, "ZBL": 51.04, "Kr–C": 38.88, "Molière": 50.54}, {"distance_Å": 1.4, "r²SCAN": 14.04, "LDA": 11.47, "PBE0": 14.2, "ωB97M-V": 14.58, "Hartree–Fock": 19.35, "MP2": 12.76, "CCSD(T)": 14.33, "ZBL": 35.85, "Kr–C": 26.04, "Molière": 33.11}, {"distance_Å": 1.5, "r²SCAN": 6.321, "LDA": 3.9, "PBE0": 6.499, "ωB97M-V": 6.84, "Hartree–Fock": 11.43, "MP2": 5.099, "CCSD(T)": 6.549, "ZBL": 25.55, "Kr–C": 17.55, "Molière": 21.8}, {"distance_Å": 1.6, "r²SCAN": 1.557, "LDA": -0.734, "PBE0": 1.755, "ωB97M-V": 2.065, "Hartree–Fock": 6.218, "MP2": 0.427, "CCSD(T)": 1.737, "ZBL": 18.46, "Kr–C": 11.89, "Molière": 14.42}, {"distance_Å": 1.8, "r²SCAN": -3.19, "LDA": -4.799, "PBE0": -2.833, "ωB97M-V": -2.518, "Hartree–Fock": 0.471, "MP2": -3.563, "CCSD(T)": -2.609, "ZBL": 9.974, "Kr–C": 5.524, "Molière": 6.379}, {"distance_Å": 2.0, "r²SCAN": -4.603, "LDA": -5.87, "PBE0": -4.294, "ωB97M-V": -3.655, "Hartree–Fock": -1.307, "MP2": -4.348, "CCSD(T)": -3.994, "ZBL": 5.606, "Kr–C": 2.602, "Molière": 2.857}], "closest_approach": {"about": "The turning point of a head-on collision with that energy in the centre-of-mass frame, by interpolating each method's energies.", "values": [{"energy_eV": 1, "distance_Å": {"r²SCAN": 1.616, "LDA": 1.555, "PBE0": 1.622, "ωB97M-V": 1.631, "Hartree–Fock": 1.768, "MP2": 1.583, "CCSD(T)": 1.623, "ZBL": 2.663, "Kr–C": 2.258, "Molière": 2.265}, "formulas'_errors_in_%_of_r²SCAN's_distance": {"ZBL": 64.8, "Kr–C": 39.7, "Molière": 40.2}, "of_the_methods_but_Hartree–Fock": {"spread_in_%_of_r²SCAN's_distance": 4.7, "against_ZBL": "all stop the atoms closer together"}}, {"energy_eV": 3, "distance_Å": {"r²SCAN": 1.564, "LDA": 1.516, "PBE0": 1.568, "ωB97M-V": 1.576, "Hartree–Fock": 1.685, "MP2": 1.538, "CCSD(T)": 1.567, "ZBL": 2.23, "Kr–C": 1.962, "Molière": 1.988}, "formulas'_errors_in_%_of_r²SCAN's_distance": {"ZBL": 42.6, "Kr–C": 25.5, "Molière": 27.1}, "of_the_methods_but_Hartree–Fock": {"spread_in_%_of_r²SCAN's_distance": 3.8, "against_ZBL": "all stop the atoms closer together"}}, {"energy_eV": 10, "distance_Å": {"r²SCAN": 1.446, "LDA": 1.416, "PBE0": 1.449, "ωB97M-V": 1.453, "Hartree–Fock": 1.524, "MP2": 1.431, "CCSD(T)": 1.45, "ZBL": 1.799, "Kr–C": 1.645, "Molière": 1.689}, "formulas'_errors_in_%_of_r²SCAN's_distance": {"ZBL": 24.4, "Kr–C": 13.7, "Molière": 16.8}, "of_the_methods_but_Hartree–Fock": {"spread_in_%_of_r²SCAN's_distance": 2.6, "against_ZBL": "all stop the atoms closer together"}}, {"energy_eV": 30, "distance_Å": {"r²SCAN": 1.277, "LDA": 1.26, "PBE0": 1.277, "ωB97M-V": 1.28, "Hartree–Fock": 1.311, "MP2": 1.269, "CCSD(T)": 1.279, "ZBL": 1.452, "Kr–C": 1.364, "Molière": 1.423}, "formulas'_errors_in_%_of_r²SCAN's_distance": {"ZBL": 13.8, "Kr–C": 6.9, "Molière": 11.5}, "of_the_methods_but_Hartree–Fock": {"spread_in_%_of_r²SCAN's_distance": 1.5, "against_ZBL": "all stop the atoms closer together"}}, {"energy_eV": 100, "distance_Å": {"r²SCAN": 1.044, "LDA": 1.037, "PBE0": 1.045, "ωB97M-V": 1.046, "Hartree–Fock": 1.055, "MP2": 1.042, "CCSD(T)": 1.046, "ZBL": 1.121, "Kr–C": 1.073, "Molière": 1.142}, "formulas'_errors_in_%_of_r²SCAN's_distance": {"ZBL": 7.4, "Kr–C": 2.7, "Molière": 9.3}, "of_the_methods_but_Hartree–Fock": {"spread_in_%_of_r²SCAN's_distance": 0.8, "against_ZBL": "all stop the atoms closer together"}}, {"energy_eV": 300, "distance_Å": {"r²SCAN": 0.82, "LDA": 0.817, "PBE0": 0.82, "ωB97M-V": 0.82, "Hartree–Fock": 0.824, "MP2": 0.82, "CCSD(T)": 0.821, "ZBL": 0.859, "Kr–C": 0.828, "Molière": 0.896}, "formulas'_errors_in_%_of_r²SCAN's_distance": {"ZBL": 4.7, "Kr–C": 0.9, "Molière": 9.3}, "of_the_methods_but_Hartree–Fock": {"spread_in_%_of_r²SCAN's_distance": 0.5, "against_ZBL": "all stop the atoms closer together"}}, {"energy_eV": 1000, "distance_Å": {"r²SCAN": 0.586, "LDA": 0.585, "PBE0": 0.586, "ωB97M-V": 0.586, "Hartree–Fock": 0.587, "MP2": 0.586, "CCSD(T)": 0.586, "ZBL": 0.613, "Kr–C": 0.593, "Molière": 0.646}, "formulas'_errors_in_%_of_r²SCAN's_distance": {"ZBL": 4.5, "Kr–C": 1.2, "Molière": 10.1}, "of_the_methods_but_Hartree–Fock": {"spread_in_%_of_r²SCAN's_distance": 0.2, "against_ZBL": "all stop the atoms closer together"}}, {"energy_eV": 3000, "distance_Å": {"r²SCAN": 0.4138, "LDA": 0.4133, "PBE0": 0.4137, "ωB97M-V": 0.4139, "Hartree–Fock": 0.4141, "MP2": 0.4139, "CCSD(T)": 0.414, "ZBL": 0.428, "Kr–C": 0.4165, "Molière": 0.4427}, "formulas'_errors_in_%_of_r²SCAN's_distance": {"ZBL": 3.4, "Kr–C": 0.7, "Molière": 7.0}, "of_the_methods_but_Hartree–Fock": {"spread_in_%_of_r²SCAN's_distance": 0.2, "against_ZBL": "all stop the atoms closer together"}}]}, "momentum_transfer_cross_section": {"about": "The classical scattering integral of 1 − cos θ over the impact area, at that energy in the centre-of-mass frame, by our own quadrature. A calculated curve counts only where it's positive, so the pair's attraction is left out. The nuclear stopping is the energy that the moving atom loses to one at rest, integrated over the impact area, and so is that area times half its loss in a head-on collision. It's for the elements' mean masses, and leaves out electronic stopping.", "values": [{"energy_eV": 100, "area_Å²": {"r²SCAN": 3.95, "LDA": 3.89, "PBE0": 3.95, "ωB97M-V": 3.96, "Hartree–Fock": 4.05, "MP2": 3.92, "CCSD(T)": 3.96, "ZBL": 4.62, "Kr–C": 4.19, "Molière": 4.68}, "formulas'_errors_in_%_of_r²SCAN's_area": {"ZBL": 17.0, "Kr–C": 6.3, "Molière": 18.7}, "nuclear_stopping": {"S on Os": {"energy_in_the_laboratory_eV": 117, "eV_Å²": {"r²SCAN": 114.0, "ZBL": 133.0}}, "Os on S": {"energy_in_the_laboratory_eV": 693, "eV_Å²": {"r²SCAN": 675.0, "ZBL": 790.0}}}}, {"energy_eV": 300, "area_Å²": {"r²SCAN": 2.52, "LDA": 2.5, "PBE0": 2.52, "ωB97M-V": 2.53, "Hartree–Fock": 2.55, "MP2": 2.52, "CCSD(T)": 2.53, "ZBL": 2.78, "Kr–C": 2.58, "Molière": 2.98}, "formulas'_errors_in_%_of_r²SCAN's_area": {"ZBL": 10.1, "Kr–C": 2.1, "Molière": 18.3}, "nuclear_stopping": {"S on Os": {"energy_in_the_laboratory_eV": 351, "eV_Å²": {"r²SCAN": 218.0, "ZBL": 240.0}}, "Os on S": {"energy_in_the_laboratory_eV": 2080, "eV_Å²": {"r²SCAN": 1300.0, "ZBL": 1430.0}}}}, {"energy_eV": 1000, "area_Å²": {"r²SCAN": 1.36, "LDA": 1.35, "PBE0": 1.36, "ωB97M-V": 1.36, "Hartree–Fock": 1.36, "MP2": 1.36, "CCSD(T)": 1.36, "ZBL": 1.47, "Kr–C": 1.38, "Molière": 1.63}, "formulas'_errors_in_%_of_r²SCAN's_area": {"ZBL": 8.3, "Kr–C": 1.4, "Molière": 20.3}, "nuclear_stopping": {"S on Os": {"energy_in_the_laboratory_eV": 1169, "eV_Å²": {"r²SCAN": 392.0, "ZBL": 424.0}}, "Os on S": {"energy_in_the_laboratory_eV": 6934, "eV_Å²": {"r²SCAN": 2330.0, "ZBL": 2520.0}}}}, {"energy_eV": 3000, "area_Å²": {"r²SCAN": 0.697, "LDA": 0.695, "PBE0": 0.697, "ωB97M-V": 0.697, "Hartree–Fock": 0.697, "MP2": 0.697, "CCSD(T)": 0.697, "ZBL": 0.751, "Kr–C": 0.709, "Molière": 0.824}, "formulas'_errors_in_%_of_r²SCAN's_area": {"ZBL": 7.7, "Kr–C": 1.7, "Molière": 18.3}, "nuclear_stopping": {"S on Os": {"energy_in_the_laboratory_eV": 3506, "eV_Å²": {"r²SCAN": 603.0, "ZBL": 650.0}}, "Os on S": {"energy_in_the_laboratory_eV": 20801, "eV_Å²": {"r²SCAN": 3580.0, "ZBL": 3860.0}}}}]}, "electronic_states": {"about": "In r²SCAN. The screening is the energy as a share of the bare nuclei's repulsion. The spin is the excess of electrons with one spin over those with the other, or 2S. Where S² is well over S(S + 1), the determinant mixes several spin states, and its spin needn't be the true ground state's. Other methods' spins are given where their lowest configuration's differs. A dipole is positive if the second atom's end is. The next configuration's energy is over the lowest's, and is given only where one that was run lies within 1 eV. It has to differ in its numbers of σ, π, δ or φ electrons, or of doubly filled orbitals.", "values": [{"distance_Å": 0.3, "screening": 0.122, "electrons": "33 σ, 39 π, 16 δ, 4 φ", "spin": 2, "S²": 2.01, "highest_filled_level_eV": -4.37, "dipole_D": -3.61, "starts_tried": 14}, {"distance_Å": 0.35, "screening": 0.0955, "electrons": "33 σ, 39 π, 16 δ, 4 φ", "spin": 2, "S²": 2.01, "highest_filled_level_eV": -4.49, "dipole_D": -3.03, "next_configuration_eV": 0.49, "starts_tried": 16}, {"distance_Å": 0.4, "screening": 0.0756, "electrons": "34 σ, 38 π, 16 δ, 4 φ", "spin": 2, "S²": 2.01, "highest_filled_level_eV": -5.25, "dipole_D": -3.3, "starts_tried": 11}, {"distance_Å": 0.45, "screening": 0.06, "electrons": "34 σ, 38 π, 16 δ, 4 φ", "spin": 2, "S²": 2.01, "highest_filled_level_eV": -5.3, "dipole_D": -2.82, "starts_tried": 10}, {"distance_Å": 0.5, "screening": 0.048, "electrons": "34 σ, 38 π, 16 δ, 4 φ", "spin": 2, "S²": 2.01, "highest_filled_level_eV": -5.55, "dipole_D": -2.47, "starts_tried": 10}, {"distance_Å": 0.6, "screening": 0.0317, "electrons": "34 σ, 38 π, 16 δ, 4 φ", "spin": 2, "S²": 2.01, "highest_filled_level_eV": -5.27, "dipole_D": -1.63, "next_configuration_eV": 0.16, "starts_tried": 11}, {"distance_Å": 0.7, "screening": 0.0218, "electrons": "34 σ, 38 π, 16 δ, 4 φ", "spin": 2, "S²": 2.01, "highest_filled_level_eV": -5.3, "dipole_D": -0.45, "next_configuration_eV": 0.05, "starts_tried": 11}, {"distance_Å": 0.8, "screening": 0.0151, "electrons": "34 σ, 38 π, 16 δ, 4 φ", "spin": 2, "S²": 2.01, "highest_filled_level_eV": -5.61, "dipole_D": 1.25, "starts_tried": 11}, {"distance_Å": 0.9, "screening": 0.0104, "electrons": "34 σ, 38 π, 16 δ, 4 φ", "spin": 2, "S²": 2.02, "highest_filled_level_eV": -4.98, "dipole_D": 2.54, "starts_tried": 15}, {"distance_Å": 1.0, "screening": 0.00707, "electrons": "35 σ, 37 π, 16 δ, 4 φ", "spin": 2, "S²": 2.01, "highest_filled_level_eV": -4.53, "dipole_D": -1.6, "next_configuration_eV": 0.03, "starts_tried": 17}, {"distance_Å": 1.1, "screening": 0.00478, "electrons": "35 σ, 37 π, 16 δ, 4 φ", "spin": 2, "S²": 2.01, "highest_filled_level_eV": -4.32, "dipole_D": -0.76, "spin_in_other_methods": {"LDA": 0, "MP2": 0, "CCSD(T)": 0}, "next_configuration_eV": 0.16, "starts_tried": 20}, {"distance_Å": 1.2, "screening": 0.00312, "electrons": "36 σ, 36 π, 16 δ, 4 φ", "spin": 0, "S²": 0.0, "highest_filled_level_eV": -5.08, "dipole_D": -1.13, "starts_tried": 28}, {"distance_Å": 1.3, "screening": 0.00195, "electrons": "36 σ, 36 π, 16 δ, 4 φ", "spin": 0, "S²": 0.0, "highest_filled_level_eV": -5.0, "dipole_D": -0.56, "starts_tried": 30}, {"distance_Å": 1.4, "screening": 0.00112, "electrons": "36 σ, 36 π, 16 δ, 4 φ", "spin": 0, "S²": 0.0, "highest_filled_level_eV": -4.65, "dipole_D": -0.26, "next_configuration_eV": 0.85, "starts_tried": 32}, {"distance_Å": 1.5, "screening": 0.000541, "electrons": "36 σ, 36 π, 16 δ, 4 φ", "spin": 0, "S²": 0.0, "highest_filled_level_eV": -4.48, "dipole_D": -0.07, "spin_in_other_methods": {"Hartree–Fock": 2}, "next_configuration_eV": 0.47, "starts_tried": 39}, {"distance_Å": 1.6, "screening": 0.000142, "electrons": "36 σ, 36 π, 16 δ, 4 φ", "spin": 0, "S²": 0.0, "highest_filled_level_eV": -4.41, "dipole_D": 0.11, "spin_in_other_methods": {"Hartree–Fock": 4}, "next_configuration_eV": 0.12, "starts_tried": 39}, {"distance_Å": 1.8, "screening": -0.000328, "electrons": "36 σ, 37 π, 15 δ, 4 φ", "spin": 2, "S²": 2.02, "highest_filled_level_eV": -5.05, "dipole_D": 1.08, "spin_in_other_methods": {"LDA": 0, "Hartree–Fock": 4, "MP2": 0, "CCSD(T)": 0}, "next_configuration_eV": 0.2, "starts_tried": 42}, {"distance_Å": 2.0, "screening": -0.000526, "electrons": "36 σ, 38 π, 14 δ, 4 φ", "spin": 4, "S²": 6.04, "highest_filled_level_eV": -5.38, "dipole_D": 2.48, "next_configuration_eV": 0.15, "starts_tried": 50}]}, "convergence_with_the_basis": [{"distance_Å": 0.4, "r²SCAN_eV": {"double_zeta": 3337.5, "triple_zeta": 3309.0, "quadruple_zeta": 3304.8}, "triple_over_quadruple_in_%": 0.1}, {"distance_Å": 0.8, "r²SCAN_eV": {"double_zeta": 336.5, "triple_zeta": 331.1, "quadruple_zeta": 329.9}, "triple_over_quadruple_in_%": 0.3}, {"distance_Å": 1.3, "r²SCAN_eV": {"double_zeta": 27.2, "triple_zeta": 26.25, "quadruple_zeta": 26.05}, "triple_over_quadruple_in_%": 0.8}, {"distance_Å": 1.6, "r²SCAN_eV": {"double_zeta": 1.949, "triple_zeta": 1.557, "quadruple_zeta": 1.505}, "triple_over_quadruple_in_%": 3.5}], "against_VASP": {"about": "How close VASP's PAW files can come. These are other runs than those above: r²SCAN without spin and with Fermi smearing of 0.3 eV, for the pair and its atoms, so that both codes treat spin and occupations alike. The values are free energies. VASP had its PBE-made files, a cubic box of 11 Å and the stated cutoff. Its error is against PySCF with all electrons, and includes those of its frozen cores, its overlapping spheres, its cutoff and its box, and that of PySCF's basis. The box's reached 3.5% in tests with Cs, at 3 eV. VASP's error is given as a percentage only where the all-electron repulsion is over 3 eV. A null is a run that didn't converge or finish, as VASP's may not where its spheres overlap far.", "values": [{"distance_Å": 0.9, "all_electrons_eV": 199.9, "VASP_eV": {"S and Os at 400 eV": 118.2, "S and Os_pv at 400 eV": 140.9, "S_h and Os_sv_GW at 900 eV": 179.4}, "error_in_%": {"S and Os at 400 eV": -40.9, "S and Os_pv at 400 eV": -29.5, "S_h and Os_sv_GW at 900 eV": -10.2}}, {"distance_Å": 1.0, "all_electrons_eV": 121.6, "VASP_eV": {"S and Os at 400 eV": 82.93, "S and Os_pv at 400 eV": 94.52, "S_h and Os_sv_GW at 900 eV": 112.7}, "error_in_%": {"S and Os at 400 eV": -31.8, "S and Os_pv at 400 eV": -22.3, "S_h and Os_sv_GW at 900 eV": -7.3}}, {"distance_Å": 1.1, "all_electrons_eV": 73.67, "VASP_eV": {"S and Os at 400 eV": 57.65, "S and Os_pv at 400 eV": 63.18, "S_h and Os_sv_GW at 900 eV": 69.83}, "error_in_%": {"S and Os at 400 eV": -21.7, "S and Os_pv at 400 eV": -14.2, "S_h and Os_sv_GW at 900 eV": -5.2}}, {"distance_Å": 1.2, "all_electrons_eV": 43.32, "VASP_eV": {"S and Os at 400 eV": 38.66, "S and Os_pv at 400 eV": 40.86, "S_h and Os_sv_GW at 900 eV": 41.89}, "error_in_%": {"S and Os at 400 eV": -10.8, "S and Os_pv at 400 eV": -5.7, "S_h and Os_sv_GW at 900 eV": -3.3}}, {"distance_Å": 1.3, "all_electrons_eV": 24.06, "VASP_eV": {"S and Os at 400 eV": 23.97, "S and Os_pv at 400 eV": 24.54, "S_h and Os_sv_GW at 900 eV": 23.54}, "error_in_%": {"S and Os at 400 eV": -0.4, "S and Os_pv at 400 eV": 2.0, "S_h and Os_sv_GW at 900 eV": -2.2}}, {"distance_Å": 1.4, "all_electrons_eV": 11.79, "VASP_eV": {"S and Os at 400 eV": 12.88, "S and Os_pv at 400 eV": 12.83, "S_h and Os_sv_GW at 900 eV": 11.56}, "error_in_%": {"S and Os at 400 eV": 9.2, "S and Os_pv at 400 eV": 8.8, "S_h and Os_sv_GW at 900 eV": -2.0}}, {"distance_Å": 1.5, "all_electrons_eV": 3.989, "VASP_eV": {"S and Os at 400 eV": 4.97, "S and Os_pv at 400 eV": 4.795, "S_h and Os_sv_GW at 900 eV": 3.848}, "error_in_%": {"S and Os at 400 eV": 24.6, "S and Os_pv at 400 eV": 20.2, "S_h and Os_sv_GW at 900 eV": -3.5}}, {"distance_Å": 1.6, "all_electrons_eV": -0.886, "VASP_eV": {"S and Os at 400 eV": -0.267, "S and Os_pv at 400 eV": -0.413, "S_h and Os_sv_GW at 900 eV": -0.982}}, {"distance_Å": 1.8, "all_electrons_eV": -5.445, "VASP_eV": {"S and Os at 400 eV": -5.259, "S and Os_pv at 400 eV": -5.321, "S_h and Os_sv_GW at 900 eV": -5.482}}, {"distance_Å": 2.0, "all_electrons_eV": -6.444, "VASP_eV": {"S and Os at 400 eV": -6.372, "S and Os_pv at 400 eV": -6.399, "S_h and Os_sv_GW at 900 eV": -6.45}}, {"distance_Å": 2.2, "all_electrons_eV": -5.977, "VASP_eV": {"S and Os at 400 eV": -5.93, "S and Os_pv at 400 eV": -5.946, "S_h and Os_sv_GW at 900 eV": -5.97}}]}, "notes_on_the_results": {"doubts": ["At 1.4 Å MP2 is over 1.5 eV and over 10% from CCSD(T), so its second order isn't enough there."]}, "run_times": ["a free atom's levels in PySCF, in r²SCAN and then Hartree–Fock, to choose its frozen core, 2 runs (1 atoms): 3 to 20 s each on 16 vCPUs (AMD EPYC).", "all-electron runs of a free atom in PySCF: a search of its configurations in r²SCAN, and then LDA, PBE0, ωB97M-V, Hartree–Fock, MP2 and CCSD(T), 2 runs (1 atoms): 8 to 469 s each on 16 vCPUs (Intel Xeon).", "all-electron runs of the pair at each distance in PySCF: a search of its configurations in r²SCAN, and then LDA, PBE0, ωB97M-V, Hartree–Fock, MP2 and CCSD(T) (2 atoms): 5,059 s on 32 vCPUs (AMD EPYC).", "a search of the pair's configurations, in all-electron Hartree–Fock in PySCF (2 atoms): 2,139 s on 16 vCPUs (AMD EPYC).", "all-electron runs of a free atom in PySCF, from each high-spin filling of its s and d orbitals: r²SCAN, LDA, PBE0, ωB97M-V, Hartree–Fock, MP2 and CCSD(T) (1 atoms): 828 s on 16 vCPUs (AMD EPYC).", "all-electron r²SCAN single points without spin in PySCF, of the pair and its atoms (2 atoms): 97 s on 16 vCPUs (AMD EPYC)."]}